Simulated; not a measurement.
{"material": "ZrTi2O", "space_group": "Cmmm (65)", "method": "Plane-wave PAW DFT in our DFT code, on a perfect, fully ordered crystal, which may really be disordered, or stable only at another pressure or temperature. The main method, r²SCAN, relaxed it at 0 K within its space group, and searched its primitive cell for a lower electronic or magnetic state. Its Fermi surface is in r²SCAN, PBEsol, LAK (the meta-GGA of Lebeda, Aschebrock and Kümmel), HSE06 and r²SCAN with spin–orbit coupling, all from that structure and any moments, with no further search. Spin–orbit coupling is left out unless it's named. The interpolated bands were cut into sheets at a row of energies, for a thermal mean at 295 K, and Chambers's formula was summed over the electrons' semiclassical orbits on them, without magnetic breakdown. Except in any section on phonons, the scattering isn't calculated. Every state is assumed to have either the same mean free path λ or the same relaxation time, whose size then cancels from the weak-field Hall coefficient.", "definitions": "The Hall tensor R is that of E = (R B) × J, and is negative for electrons. Its mean is a third of its trace. The Hall density is 1/|eR|, from that mean, and counts the carriers only for a single round pocket. ρλ is the resistivity times an equal path, and its mean is that of the mean conductivity. The Hall mobility is the size of the mean R over the mean resistivity, so in an anisotropic metal it mixes directions. It's left out where the anisotropy is extreme, or puts it above the mobility for every choice of axes. The ballistic conductance is per area of the named plane. x lies along a, y in the plane of a and b, and z at right angles to both.", "tests": "Our tests, as shares of a Hall tensor's largest component (or of 0.5e-10 m³/C, if that is more), for assumed scattering: in the main method, finer meshes and sheets moved about 4,000 metals' tensors at 0 K by a median 0.3%, about one in 100 by over 10%, and the worst by 56%. Our own sum over the triangles stands in for the orbits where the usual sheets failed, where ρλ differs over tenfold between directions, or where the tensors at 0 and 295 K lie very far apart. In PBEsol, VASP with BoltzTraP2 repeated 131 cells of up to 8 atoms within a median 2.5% for equal paths and 5% for equal times, though a tenth were over about 20% off, and the worst 73%. The finer settings moved the mean transverse magnetoresistance at 100 T nm by a median 0.3% of itself and up to 20%, where it's over 0.001%. HSE06's k-mesh is twice as coarse as the others', and neither it nor the phonons' meshes were tested.", "lab_check": "Our Hall coefficients missed their lab check, which was fixed beforehand for equal paths. In 15 nonmagnetic compounds at room temperature, two of them silicides and none an aluminide, the main method's differed from the measured ones by a median 59%, with one sign wrong, and 5 of 14 elements' signs were wrong too. For equal times the compounds' differed by 57%, with no sign wrong. With the phonons' own scattering they differed by 39%, with no sign wrong, in the 14 that gave a value. Most of the measurements are of films or were read off figures, and three doubtful ones were left out. Other studies of three of our worst misses, which we looked for only afterwards, differ from those used by up to tenfold and lie nearer to ours, so these figures may overstate our errors up to twofold.", "doubts": ["Some of these results are doubtful; see the notes after them."], "with_the_phonons'_scattering": {"method": "The linearised Boltzmann equation was solved at 295 K, at each functional's own 0 K lattice and without spin–orbit coupling, with harmonic phonons and their couplings from density-functional perturbation theory. It leaves out thermal expansion, anharmonicity, defects and all other scattering. The mean free path is ρλ over the resistivity, averaged over three axes.", "by_method": {"r²SCAN": {"Hall_coefficient_1e-10_m3_C": {"field along a": -0.941, "field along b": 1.76, "field along c": -3.09, "mean": -0.755}, "resistivity_uohm_cm": {"along a": 21.4, "along b": 31.8, "along c": 38.8, "mean": 28.9}, "mean_free_path_nm": 5.15, "Hall_mobility_cm2_V_s": 2.6, "cell_lengths_A": [4.667, 8.395, 3.023]}, "PBEsol": {"Hall_coefficient_1e-10_m3_C": {"field along a": -2.0, "field along b": 1.81, "field along c": -2.45, "mean": -0.879}, "resistivity_uohm_cm": {"along a": 24.5, "along b": 28.6, "along c": 34.5, "mean": 28.6}, "mean_free_path_nm": 4.71, "Hall_mobility_cm2_V_s": 3.1, "cell_lengths_A": [4.609, 8.334, 3.002]}, "RPBE": {"Hall_coefficient_1e-10_m3_C": {"field along a": -0.783, "field along b": 1.84, "field along c": -3.02, "mean": -0.653}, "resistivity_uohm_cm": {"along a": 25.9, "along b": 35.8, "along c": 43.4, "mean": 33.5}, "mean_free_path_nm": 4.45, "Hall_mobility_cm2_V_s": 1.9, "cell_lengths_A": [4.721, 8.483, 3.06]}}, "the_resistivity's_lab_check": "This method missed its lab check. At room temperature the main method differed from the measured phonon-limited resistivities of 10 compounds by a factor of 1.6 on average (7 too low). Studies of one compound can differ by 70%. It differed from 16 less certain values, most of which include defects' resistance, by a factor of 1.9 on average (15 too low)."}, "Hall_coefficient_at_295_K_for_assumed_scattering_1e-10_m3_C": {"r²SCAN": {"equal_mean_free_paths": {"field along a": 0.75, "field along b": 1.08, "field along c": -2.28, "mean": -0.149}, "equal_relaxation_times": {"field along a": -1.31, "field along b": 4.74, "field along c": -1.79, "mean": 0.544}}, "PBEsol": {"equal_mean_free_paths": {"field along a": 0.384, "field along b": 1.31, "field along c": -2.33, "mean": -0.21}, "equal_relaxation_times": {"field along a": -2.39, "field along b": 4.37, "field along c": -2.19, "mean": -0.071}}, "LAK": {"equal_mean_free_paths": {"field along a": -1.17, "field along b": 0.891, "field along c": -2.69, "mean": -0.991}, "equal_relaxation_times": {"field along a": -2.09, "field along b": 4.66, "field along c": -1.53, "mean": 0.347}}, "HSE06": {"equal_mean_free_paths": {"field along a": -0.556, "field along b": 1.12, "field along c": -2.85, "mean": -0.761}, "equal_relaxation_times": {"field along a": -2.41, "field along b": 5.28, "field along c": -1.12, "mean": 0.585}}, "r²SCAN with spin–orbit coupling": {"equal_mean_free_paths": {"field along a": 0.951, "field along b": 1.01, "field along c": -2.35, "mean": -0.129}, "equal_relaxation_times": {"field along a": -1.15, "field along b": 4.66, "field along c": -1.88, "mean": 0.545}}}, "its_mean_for_equal_paths": {"sign": "All 5 methods with a value have it negative, though they share that assumption.", "range_across_methods_1e-10_m3_C": 0.862, "as_percent_of_their_mean_size": 190.0, "equal_times_give_the_opposite_sign_in": ["r²SCAN", "LAK", "HSE06", "r²SCAN with spin–orbit coupling"]}, "by_band_in_r²SCAN_for_equal_paths": {"about": "The bands near the Fermi level, upwards in energy, but for those with next to no part. Two that a screw axis sticks together on a face of the zone count as one.", "bands": [{"percent_of_the_conductivity": 43.0, "part_of_the_mean_Hall_coefficient_1e-10_m3_C": 2.98}, {"percent_of_the_conductivity": 57.0, "part_of_the_mean_Hall_coefficient_1e-10_m3_C": -3.12}]}, "magnetoresistance": {"about": "The rise of the resistivity in a field, in % and to no finer than 0.001, for equal paths. It depends only on the field times the path. A mean is over fields and currents along x, y and z. These values have no lab check.", "transverse_mean": {"r²SCAN": {"100 T nm": 1.2, "1000 T nm": 32.0}, "PBEsol": {"100 T nm": 1.7, "1000 T nm": 38.0}, "LAK": {"100 T nm": 1.0, "1000 T nm": 29.0}, "HSE06": {"100 T nm": 1.2, "1000 T nm": 32.0}, "r²SCAN with spin–orbit coupling": {"100 T nm": 1.1, "1000 T nm": 31.0}}, "longitudinal_mean": {"r²SCAN": {"100 T nm": 0.51, "1000 T nm": 15.0}, "PBEsol": {"100 T nm": 0.81, "1000 T nm": 16.0}, "LAK": {"100 T nm": 0.41, "1000 T nm": 14.0}, "HSE06": {"100 T nm": 0.49, "1000 T nm": 15.0}, "r²SCAN with spin–orbit coupling": {"100 T nm": 0.46, "1000 T nm": 15.0}}, "in_r²SCAN_at_100_T_nm": {"field along x": {"current along x": 0.18, "current along y": 1.6, "current along z": 1.9}, "field along y": {"current along x": 0.4, "current along y": 0.45, "current along z": 1.3}, "field along z": {"current along x": 0.6, "current along y": 1.2, "current along z": 0.9}}}, "Fermi_surface": {"r²SCAN": {"rho_lambda_1e-16_ohm_m2": {"along a": 11.3, "along b": 14.0, "along c": 22.5, "mean": 14.7}, "mean_speed_1e5_m_s": 3.96, "ballistic_conductance_1e15_S_m2": {"(001)": 0.365, "(100)": 0.594, "(010)": 0.529, "(110)": 0.58, "(101)": 0.471, "(011)": 0.403, "(111)": 0.476}}, "PBEsol": {"rho_lambda_1e-16_ohm_m2": {"along a": 11.7, "along b": 12.5, "along c": 19.4, "mean": 13.8}, "mean_speed_1e5_m_s": 3.58, "ballistic_conductance_1e15_S_m2": {"(001)": 0.411, "(100)": 0.592, "(010)": 0.577, "(110)": 0.591, "(101)": 0.498, "(011)": 0.449, "(111)": 0.507}}, "LAK": {"rho_lambda_1e-16_ohm_m2": {"along a": 11.3, "along b": 14.8, "along c": 22.8, "mean": 15.0}, "mean_speed_1e5_m_s": 4.12, "ballistic_conductance_1e15_S_m2": {"(001)": 0.359, "(100)": 0.588, "(010)": 0.507, "(110)": 0.57, "(101)": 0.465, "(011)": 0.394, "(111)": 0.468}}, "HSE06": {"rho_lambda_1e-16_ohm_m2": {"along a": 11.7, "along b": 14.8, "along c": 24.7, "mean": 15.5}, "mean_speed_1e5_m_s": 4.85, "ballistic_conductance_1e15_S_m2": {"(001)": 0.333, "(100)": 0.573, "(010)": 0.501, "(110)": 0.555, "(101)": 0.444, "(011)": 0.373, "(111)": 0.449}}, "r²SCAN with spin–orbit coupling": {"rho_lambda_1e-16_ohm_m2": {"along a": 11.3, "along b": 14.1, "along c": 22.8, "mean": 14.7}, "mean_speed_1e5_m_s": 3.95, "ballistic_conductance_1e15_S_m2": {"(001)": 0.36, "(100)": 0.593, "(010)": 0.525, "(110)": 0.579, "(101)": 0.468, "(011)": 0.398, "(111)": 0.473}}}, "at_0_K": {"Hall_coefficient_1e-10_m3_C": {"r²SCAN": {"equal_mean_free_paths": {"field along a": 1.44, "field along b": 1.64, "field along c": -2.4, "mean": 0.226}, "equal_relaxation_times": {"field along a": -0.887, "field along b": 4.98, "field along c": -1.85, "mean": 0.746}}}, "largest_change_of_a_component_with_finer_meshes_and_sheets_in_r²SCAN": {"equal_mean_free_paths": {"1e-10_m3_C": 0.009, "percent_of_the_largest_component": 0.4}, "equal_relaxation_times": {"1e-10_m3_C": 0.004, "percent_of_the_largest_component": 0.1}}}, "copper_calculated_likewise": {"Hall_coefficient_at_295_K_1e-10_m3_C": {"with_the_phonons'_scattering": {"r²SCAN": -0.399, "PBEsol": -0.389, "RPBE": -0.477}, "equal_mean_free_paths": {"r²SCAN": -0.357, "PBEsol": -0.358, "LAK": -0.35, "HSE06": -0.375}, "equal_relaxation_times": {"r²SCAN": -0.452, "PBEsol": -0.453, "LAK": -0.444, "HSE06": -0.472}}, "transverse_magnetoresistance_at_100_T_nm_percent": {"r²SCAN": 0.027, "PBEsol": 0.027, "LAK": 0.027, "HSE06": 0.028}}, "structure_in_r²SCAN": {"conventional_cell": {"lengths_A": [4.667, 8.3948, 3.0235], "angles_deg": [90.0, 90.0, 90.0]}, "primitive_vectors_A": [[2.3335, -4.1974, 0.0], [2.3335, 4.1974, 0.0], [0.0, 0.0, 3.0235]], "fractional_sites": [["Zr", 0.0, 0.0, 0.0], ["Ti", 0.6704, 0.3296, 0.5], ["Ti", 0.3296, 0.6704, 0.5], ["O", 0.5, 0.5, 0.0]]}, "notes_on_the_results": {"doubts": ["In HSE06 the program warned of a possible lower state, with a gap or unpaired spins, though true metals can get that warning too. None was searched for.", "The mean Hall coefficient's sign depends on the scattering: r²SCAN's for equal paths is the opposite of that for equal times, and so may be wrong.", "In r²SCAN its bands' parts of the mean Hall coefficient for equal paths nearly cancel, so unequal scattering could change even its sign."]}, "run_times": ["r²SCAN relaxation of the crystal, with a search for lower electronic states, in our DFT code (4 atoms): 151 s on 32 vCPUs (Intel Xeon).", "r²SCAN Fermi sheets at 295 K, with their orbits in a magnetic field, in our DFT code (4 atoms): 165 s on 16 vCPUs (AMD EPYC).", "r²SCAN Fermi sheets at 0 K, with their orbits in a magnetic field, in our DFT code, 2 runs (4 atoms): 14 to 93 s each on 16 vCPUs (AMD EPYC 9755, AMD EPYC 9R45).", "PBEsol Fermi sheets at 295 K, with their orbits in a magnetic field, in our DFT code (4 atoms): 244 s on 16 vCPUs (AMD EPYC 9755).", "LAK Fermi sheets at 295 K, with their orbits in a magnetic field, in our DFT code (4 atoms): 73 s on 16 vCPUs (AMD EPYC 9R45).", "HSE06 Fermi sheets at 295 K, with their orbits in a magnetic field, in our DFT code (4 atoms): 209 s on 16 vCPUs (Intel Xeon).", "r²SCAN with spin–orbit coupling Fermi sheets at 295 K, with their orbits in a magnetic field, in our DFT code (4 atoms): 87 s on 16 vCPUs (AMD EPYC).", "r²SCAN phonons and their Hall coefficient, in our DFT code (4 atoms): 933 s on 32 vCPUs (AMD EPYC).", "PBEsol relaxation of the crystal, with a search for lower electronic states, in our DFT code (4 atoms): 47 s on 32 vCPUs (AMD EPYC).", "PBEsol phonons and their Hall coefficient, in our DFT code (4 atoms): 870 s on 32 vCPUs (AMD EPYC 9755).", "RPBE relaxation of the crystal, with a search for lower electronic states, in our DFT code (4 atoms): 42 s on 32 vCPUs (AMD EPYC).", "RPBE phonons and their Hall coefficient, in our DFT code (4 atoms): 866 s on 32 vCPUs (AMD EPYC 9755)."]}